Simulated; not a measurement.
{"formula": "Ba5Au2Sn", "space_group": "I4/mcm", "property": "plasma frequency and Fermi velocity", "method": {"name": "r²SCAN", "program": "The DFT code and BoltzTraP2 26.3.1", "known_error": "In our tests on 28 metals, its plasma frequencies missed the measured ones by 13% in the median and were mostly too high, most of all in the magnets Fe and FeSn, at 1.7 and 2.6 times the measured."}, "notes": ["BoltzTraP2 interpolated the bands from 625 irreducible k-points. The sums over the Fermi surface are at 300 K, without spin–orbit coupling. The plasma frequency is Drude's, unscreened. All electrons are taken to have one mean free path λ, which isn't calculated. Correlations that make electrons heavier are left out.", "These are the figures of the magnetic order that is given, and can change much with that order."], "caution": "The crystal's structure or ground state is in some doubt; see the notes after the results.", "structure": {"cell": {"a": 8.943, "c": 15.824}, "sites": [["Ba", "4c", 0, 0, 0], ["Ba", "16l", 0.1698, 0.6698, 0.1411], ["Au", "8h", 0.3782, 0.8782, 0], ["Sn", "4a", 0, 0, 0.25]], "relaxed_in": "r²SCAN", "starting_structure": "a calculated one from the Alexandria database"}, "values": {"plasma_frequency_eV": 1.57, "rms_fermi_velocity_1e5_m_per_s": 2.19, "resistivity_times_mean_free_path_1e-16_ohm_m2": 48.3, "lowest_plasma_frequency_eV": 1.18, "highest_plasma_frequency_eV": 1.73, "resistivity_times_mean_free_path_along_best_axis_1e-16_ohm_m2": 41.5, "resistivity_times_mean_free_path_along_worst_axis_1e-16_ohm_m2": 72.0, "spin_polarisation_of_current_percent": -26}, "ground_state": {"method": "r²SCAN", "program": "dft", "energy_above_hull_meV_per_atom": 27, "magnetic_order": "ferromagnetic", "kind_of_order_is_decided_in_this_method": false}, "notes_on_the_results": {"notes": ["The plasma frequency is 1.73 eV in the ab plane and 1.18 along c, with a root mean square of 1.57.", "The resistivity times λ is 41.5 × 10⁻¹⁶ Ω m² in the ab plane and 72.0 along c, with a harmonic mean of 48.3.", "The mean plasma frequency is 0.95 eV for the majority spin and 1.24 eV for the minority spin, which add in squares. In these sums the two spins have 0.37 and 0.40 states per eV and atom, with root-mean-square velocities of 1.92 and 2.41 × 10⁵ m/s. With one relaxation time, the current's spin polarisation is 26%, in favour of the minority spin.", "The remaining notes are on the crystal's structure and ground state.", "The magnetic order is undecided, since no order with opposed spins was tried. DFT often gives a metal weak moments that the real one lacks, so this one's may not be real."]}, "run_times": {"this_property": ["r²SCAN single point with band energies, 10 runs (16 atoms, 144 k-points, spin-polarised): from 30 s (bands at 20 k-points) to 2.3 min (bands at 320 k-points) on 16 vCPUs (AMD EPYC), summing to 16 min.", "BoltzTraP2, band interpolation and Boltzmann transport, 5 runs (16 atoms, 19 bands): from 3 s (100 irreducible k-points) to 8 s (625 irreducible k-points) on 4 vCPUs (Intel Xeon), summing to 23 s.", "Together these used 4.3 vCPU-hours."]}}